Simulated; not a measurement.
{"formula": "MgPt2Cu", "space_group": "I4/mmm", "property": "orbital make-up of the electronic states", "method": {"name": "r²SCAN, with Löwdin's projections of the states", "program": "our DFT code", "known_error": "In our tests on 61 crystals, our DFT code and VASP agreed within 0.05 eV on a centre and 1 point on a share nine times in ten, but another choice of orbitals often changes a share by 10 to 60% of itself, and typically moves a centre by 0.1 eV, or by 0.3 for an early metal's d and 0.7 for a metal's p."}, "notes": ["Our DFT code projects the states on free atoms' orbitals, made orthogonal by Löwdin's method, and our own script averages over energy, so counts and shares are approximate.", "A shell's centre is the mean energy of the middle 80% of its filled states, over all its element's atoms, and its marks are the means around their 10% and 90% points. Its count includes its share of the bonds, so a formally empty shell has one too.", "Energies are from the Fermi level, and states are counted down to −12 eV. A shell may have gaps between its marks, so its centre is a mean and needn't be a level. Weight in a distant band can pull a mark far out, and the centre too.", "Densities of states are of both spins, and are converged to about 5%, except beside narrow peaks and in dips. Those at the Fermi level are averaged over about 0.1 eV, so beside a steep edge they take in its tail.", "These states are calculated without spin–orbit coupling, which would split Pt 5d."], "caution": "Some of these results are doubtful; see the notes after them.", "structure": {"cell": {"a": 3.972, "c": 7.312}, "sites": [["Mg", "2a", 0, 0, 0], ["Pt", "4d", 0, 0.5, 0.25], ["Cu", "2b", 0, 0, 0.5]], "relaxed_in": "r²SCAN", "starting_structure": "a calculated one from the Alexandria database"}, "values": {"filled_shells": {"Pt 5d": {"electrons_per_atom": 9.3, "centre_eV": -2.98, "lower_mark_eV": -5.0, "upper_mark_eV": -0.9}, "Cu 3d": {"electrons_per_atom": 9.8, "centre_eV": -2.28, "lower_mark_eV": -4.0, "upper_mark_eV": -0.9}}, "states_at_the_fermi_level_per_eV_per_atom": 0.34, "mean_states_per_eV_per_atom_in_ranges_from_the_fermi_level": {"−1.5 to 0 eV": 1.13, "−0.3 to 0 eV": 0.39, "0 to 0.3 eV": 0.31, "0 to 1.5 eV": 0.24}, "shares_at_the_fermi_level_percent": {"Pt 5d": 42, "Cu 3d": 13, "the rest": 44}, "states_at_the_fermi_level_per_eV_per_atom_of_its_element": {"Pt 5d": 0.29, "Cu 3d": 0.18}}, "ground_state": {"method": "r²SCAN", "program": "our DFT code", "energy_above_hull_meV_per_atom": 22, "magnetic_order": "none"}, "notes_on_the_results": {"notes": ["Within 1.5 eV of the Fermi level the density of states, per eV and atom and averaged over about 0.1 eV, is highest (1.68) at the lower end of that range. Within 1.5 eV of the Fermi level it is lowest (0.19) at the upper end of that range.", "The rest of the states lies in shells that aren't named, such as most elements' outer s, or in no orbital, as between the atoms. At the Fermi level it is so large that the named shells are a poor description. Most metals' empty p shells aren't projected on, so their neighbours' counts and shares take in part of that weight.", "The remaining notes are on the crystal's structure and ground state.", "The crystal lies 22 meV per atom above another structure of this formula, one from OQMD in space group P4/mmm."]}, "run_times": {"this_property": ["Our DFT code, r²SCAN single point with density of states (4 atoms, 10×10×10 k-mesh, 19×19×19 k-mesh for the density of states): 53 s on 4 vCPUs (Intel Xeon)."]}}